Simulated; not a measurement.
{"formula": "SrZr(AsO4)2", "space_group": "C2/m", "property": "Seebeck coefficient against doping and temperature", "of": {"carriers": "electrons"}, "method": {"name": "Boltzmann equation at a constant relaxation time, on r²SCAN's bands with spin–orbit coupling", "program": "The DFT code and BoltzTraP2 26.3.1", "known_error": "In our only tests with gaps over 1 eV in r²SCAN, on three oxides and TiCoSb, whose gaps reach 2.2 eV, it fell short of all 14 measured coefficients, typically by a third."}, "notes": ["BoltzTraP2 interpolated the bands from 325 k-points that symmetry leaves distinct, and misses further points near the edges by about 1 meV.", "Each mass is that of one parabolic band with as many electrons and the same conductivity or Seebeck coefficient.", "While one sign of carrier conducts, the coefficient depends on how the relaxation time changes with energy, and not on its length. The second set of values has scattering in proportion to the density of states, which in doped crystals missed measurements by more, nearly always falling short, and sometimes had the wrong sign.", "The highest power factor is sought among the dopings of 10¹⁷ to 10²¹ per cm³ that give the coefficient the carriers' own sign, and leave the Fermi level within 0.5 eV of the gap.", "Doping only moves the Fermi level in the static crystal's bands, which is crude at 10²¹ per cm³. Phonon drag and polarons are left out, and whether the crystal can be so doped or so heated isn't calculated.", "The remaining notes are on the crystal's structure and ground state.", "The gap in r²SCAN is typically 20 to 30% too narrow, by our tests."], "caution": "Some of these results are doubtful; see the notes after them.", "structure": {"cell": {"a": 8.453, "b": 5.604, "c": 7.6, "beta": 92.16}, "sites": [["Sr", "2a", 0, 0, 0], ["Zr", "2c", 0, 0, 0.5], ["As", "4i", 0.3668, 0, 0.7289], ["O", "4i", 0.2377, 0, 0.5549], ["O", "4i", 0.2931, 0, 0.9268], ["O", "8j", 0.0197, 0.2511, 0.2941]], "relaxed_in": "r²SCAN", "starting_structure": "a calculated one, made by putting other elements into a structure from the Materials Project or the Crystallography Open Database and relaxing it with the learned potential PET-OMat"}, "values": {"net_doping_per_cm3": [1e+18, 1e+19, 1e+20, 1e+21], "seebeck_coefficient_microvolt_per_K": {"300 K": [-561, -363, -173, -30], "600 K": [-631, -432, -236, -62], "900 K": [-669, -471, -274, -91]}, "seebeck_coefficient_with_scattering_by_density_of_states_microvolt_per_K": {"300 K": [-517, -322, -150, -21], "600 K": [-607, -409, -216, -39], "900 K": [-645, -447, -250, -58]}, "seebeck_coefficient_by_axis_microvolt_per_K": {"best conducting": {"300 K": [-563, -365, -175, -31], "600 K": [-633, -434, -238, -66], "900 K": [-673, -475, -278, -99]}, "second": {"300 K": [-561, -363, -173, -28], "600 K": [-630, -431, -234, -53], "900 K": [-663, -465, -267, -73]}, "third": {"300 K": [-481, -283, -86, 3], "600 K": [-541, -342, -144, -83], "900 K": [-595, -398, -205, -148]}}, "conductivity_over_relaxation_time_1e18_per_ohm_m_s": {"300 K": [0.025, 0.25, 2.5, 21], "600 K": [0.024, 0.24, 2.3, 20], "900 K": [0.022, 0.22, 2.2, 19]}, "conductivity_over_relaxation_time_by_axis_1e18_per_ohm_m_s": {"best conducting": {"300 K": [0.048, 0.48, 4.7, 40], "600 K": [0.046, 0.46, 4.5, 39], "900 K": [0.043, 0.43, 4.3, 38]}, "second": {"300 K": [0.027, 0.27, 2.6, 21], "600 K": [0.025, 0.25, 2.5, 20], "900 K": [0.023, 0.23, 2.2, 18]}, "third": {"300 K": [0.0015, 0.014, 0.093, 0.091], "600 K": [0.00068, 0.0066, 0.052, 0.12], "900 K": [0.00042, 0.0042, 0.036, 0.17]}}, "fermi_level_above_the_conduction_band_bottom_eV": {"300 K": [-0.1, -0.04, 0.03, 0.23], "600 K": [-0.26, -0.14, -0.01, 0.23], "900 K": [-0.44, -0.26, -0.07, 0.21]}, "conductivity_mass_in_electron_masses": {"300 K": [1.1, 1.1, 1.1, 1.4], "600 K": [1.2, 1.2, 1.2, 1.4], "900 K": [1.3, 1.3, 1.3, 1.5]}, "seebeck_mass_in_electron_masses": {"300 K": [1.7, 1.7, 1.6, 1.0], "600 K": [1.4, 1.4, 1.4, 1.1], "900 K": [1.3, 1.3, 1.3, 1.1]}, "highest_power_factor_over_relaxation_time_1e10_W_per_m_K2_s": {"300 K": 7.5, "600 K": 15, "900 K": 21}, "doping_at_that_power_factor_per_cm3": {"300 K": 1e+20, "600 K": 2e+20, "900 K": 3e+20}, "seebeck_coefficient_at_that_power_factor_microvolt_per_K": {"300 K": -161, "600 K": -169, "900 K": -171}, "gap_of_these_bands_eV": 4.19}, "ground_state": {"method": "r²SCAN", "program": "dft", "energy_above_hull_meV_per_atom": 14, "magnetic_order": "none"}, "notes_on_the_results": {"notes": ["The bands have a gap of 4.19 eV, against a gap of 4.19 eV without spin–orbit coupling.", "Within 0.3 eV of their bottom, the conduction bands have minima at the zone-boundary point k = (1, 0, 0) (one valley). Here k is in the reciprocal axes of the conventional cell. Valleys with a barrier of under 15 meV between them count as one.", "The values without an axis are for grains of all orientations side by side. In so low a symmetry the axes are the conductivity's principal ones, which are found anew at each doping and temperature. It can conduct under 5% as well along the third as it does at best, so the coefficient there is of little use."]}, "run_times": {"this_property": ["r²SCAN+SOC single point with band energies, 3 runs (12 atoms, 48 k-points): from 25 s (bands at 72 k-points) to 42 s (bands at 193 k-points) on 16 vCPUs (Intel Xeon), summing to 96 s.", "BoltzTraP2, band interpolation and Boltzmann transport (12 atoms, 9 bands, 325 irreducible k-points): 6 s on 4 vCPUs (AMD EPYC).", "BoltzTraP2, band interpolation and search for valleys (12 atoms, 9 bands, 325 irreducible k-points): 3 s on 4 vCPUs (AMD EPYC).", "Together these used 26 vCPU-minutes."]}}